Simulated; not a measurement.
{"formula": "FeAuO4", "space_group": "I4_1md", "property": "band gap and magnetic moments under pressure", "method": {"name": "r²SCAN+U (U = 2.5 eV on Fe), from cells of slightly less and more volume with the shape and atoms relaxed, at 0 K", "program": "dft", "known_error": "In our tests of r²SCAN on nine mostly stiff crystals without moments, the gap's dE/d ln V was on average 1.0 eV from the measured one and its dE/dP 7 meV per GPa, though a soft crystal's error per GPa can be many times that, and those tests say nothing of a magnet's slopes."}, "notes": ["The slopes leave out spin–orbit coupling, which can change them.", "The remaining notes are on the crystal's structure and ground state.", "In our tests on oxides, the gap in r²SCAN with a U missed measured ones by 0.5 eV on average, and was about as often too wide as too narrow.", "r²SCAN+U can choose the wrong magnetic order, or give one to a crystal that really has none."], "structure": {"cell": {"a": 6.439, "c": 6.305}, "sites": [["Fe", "4a", 0, 0, 0], ["Au", "4a", 0, 0, 0.4829], ["O", "8b", 0, 0.1903, 0.7416], ["O", "8b", 0, 0.1949, 0.2386]], "relaxed_in": "r²SCAN+U (U = 2.5 eV on Fe)", "starting_structure": "a calculated one from the Alexandria database"}, "values": {"gap_slope_with_pressure_meV_per_GPa": 15.2, "gap_slope_with_log_volume_eV": -3.08, "least_direct_gap_slope_with_log_volume_eV": -3.69, "log_moment_slope_with_log_volume": 0.14, "hydrostatic_bulk_modulus_GPa": 203}, "ground_state": {"method": "r²SCAN+U", "program": "dft", "energy_above_hull_meV_per_atom": 135, "band_gap_eV": 0.67, "band_gap_with_spin_orbit_eV": 0.74, "magnetic_order": "antiferromagnetic"}, "notes_on_the_results": {"notes": ["With 2% less and more volume (steps of 0.02 in ln V), and the shape and atoms relaxed, in the same magnetic order, the pressure changes by +4.25 and −3.86 GPa, which is a bulk modulus of 203 GPa. Each 1% of volume changes a by 0.40% and c by 0.20%.", "The r²SCAN+U gap changes by +60 meV when squeezed and by −63 meV when stretched, so dE/d ln V is −3.08 eV and dE/dP is 15.2 meV per GPa.", "The least direct gap changes by +74 meV when squeezed and by −73 meV when stretched, so its dE/d ln V is −3.69 eV and its dE/dP is 18.2 meV per GPa.", "The integral of the spin density's size, which is 0.76 μB per atom, changes by −0.28% when squeezed and by +0.27% when stretched, so d ln m/d ln V is 0.14.", "The remaining notes are on the crystal's structure and ground state.", "The crystal's relaxation began in space group Fdd2 with 12 atoms in the primitive cell, and ended within 0.03 Å of the higher symmetry of space group I4_1md."]}, "run_times": {"this_property": ["r²SCAN+U relaxation in a fixed cell, 6 runs (12 atoms, 256 k-points, spin-polarised): from 19 s (1 step) to 52 s (5 steps) on 16 vCPUs (AMD EPYC), summing to 3.5 min.", "r²SCAN+U single point with band energies, 3 runs (12 atoms, 256 k-points, bands at 81 k-points, spin-polarised): 18 to 20 s each on 16 vCPUs (AMD EPYC), summing to 58 s.", "Together these used 71 vCPU-minutes."]}}